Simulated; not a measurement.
{"formula": "SrPt3", "space_group": "R-3m", "property": "orbital make-up of the electronic states", "method": {"name": "r²SCAN, with Löwdin's projections of the states", "program": "our DFT code", "known_error": "In our tests on 61 crystals, our DFT code and VASP agreed within 0.05 eV on a centre and 1 point on a share nine times in ten, but another choice of orbitals often changes a share by 10 to 60% of itself, and typically moves a centre by 0.1 eV, or by 0.3 for an early metal's d and 0.7 for a metal's p."}, "notes": ["Our DFT code projects the states on free atoms' orbitals, made orthogonal by Löwdin's method, and our own script averages over energy, so counts and shares are approximate.", "A shell's centre is the mean energy of the middle 80% of its filled states, over all its element's atoms, and its marks are the means around their 10% and 90% points. Its count includes its share of the bonds, so a formally empty shell has one too.", "Energies are from the Fermi level, and states are counted down to −12 eV. A shell may have gaps between its marks, so its centre is a mean and needn't be a level. Weight in a distant band can pull a mark far out, and the centre too.", "Densities of states are of both spins, and are converged to about 5%, except beside narrow peaks and in dips. Those at the Fermi level are averaged over about 0.1 eV, so beside a steep edge they take in its tail.", "The rest of the states lies in shells that aren't named, such as most elements' outer s, or in no orbital, as between the atoms. Most metals' empty p shells aren't projected on, so their neighbours' counts and shares take in part of that weight.", "The empty d shell of Sr is projected on for the shares, and not for the counts.", "The d shell of Sr is wide enough to take in part of the neighbours' states, so its weight at the Fermi level can be too high.", "These states are calculated without spin–orbit coupling, which would split Pt 5d."], "structure": {"cell": {"a": 5.483, "c": 26.647}, "sites": [["Sr", "3a", 0, 0, 0], ["Sr", "6c", 0, 0, 0.1409], ["Pt", "3b", 0, 0, 0.5], ["Pt", "6c", 0, 0, 0.3319], ["Pt", "18h", 0.1659, 0.8341, 0.2506]], "relaxed_in": "r²SCAN", "starting_structure": "a calculated one from the Open Quantum Materials Database"}, "values": {"filled_shells": {"Pt 5d": {"electrons_per_atom": 9.1, "centre_eV": -3.15, "lower_mark_eV": -5.3, "upper_mark_eV": -1.1}}, "states_at_the_fermi_level_per_eV_per_atom": 0.54, "mean_states_per_eV_per_atom_in_ranges_from_the_fermi_level": {"−1.5 to 0 eV": 0.9, "−0.3 to 0 eV": 0.49, "0 to 0.3 eV": 0.6, "0 to 1.5 eV": 0.41}, "shares_at_the_fermi_level_percent": {"Pt 5d": 80, "Sr 4d": 6, "the rest": 14}, "states_at_the_fermi_level_per_eV_per_atom_of_its_element": {"Sr 4d": 0.12, "Pt 5d": 0.58}}, "ground_state": {"method": "r²SCAN", "program": "our DFT code", "energy_above_hull_meV_per_atom": 0, "magnetic_order": "none"}, "notes_on_the_results": {"notes": ["Within 1.5 eV of the Fermi level the density of states, per eV and atom and averaged over about 0.1 eV, is highest (1.54) at −1.45 eV. Within 1.5 eV of the Fermi level it is lowest (0.22) at +1.05 eV."]}, "run_times": {"this_property": ["Our DFT code, r²SCAN single point with density of states, 2 runs (12 atoms, 8×8×8 k-mesh, 14×14×14 k-mesh for the density of states): 42 to 44 s each on 16 vCPUs (AMD EPYC).", "Of these, the runs added for the analysis of the shells (methods run: r²SCAN) used 11 vCPU-minutes.", "Of these, the runs added for the analysis of the Fermi level (methods run: r²SCAN) used 12 vCPU-minutes.", "A calculation may also rest on runs that weren't added for it."]}}